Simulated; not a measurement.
{"property": "core-level binding energies and their shifts (XPS)", "surface": "bare Mo(110)", "species": "AlMe2Cl (chlorodimethylaluminium), adsorbed whole. Its Al is bonded to 3 Mo of the surface; its Cl is bonded to 1 Mo of the surface.", "structure_from": "r²SCAN+rVV10 in our DFT code relaxed it, after a search with a learned potential. It's the lowest structure found in which the adsorbate stays whole, but the search also met a lower product of a reaction. In that functional it lies at -2.30 eV from the clean slab and the free adsorbate.", "series": ["Core levels after adsorption of the methylaluminium chlorides on bare Mo(110), changing the number of Cl", "Core levels after adsorption of compounds of Al on bare Mo(110), changing the ligands", "Core levels after adsorption of AlMe2Cl on the close-packed faces of bare metals, changing the metal", "Core levels after adsorption of AlMe2Cl on the metals, nitrides and oxides that meet in selective deposition, changing the surface"], "slab": "The slab was cut from the bulk crystal, with 4 atomic layers. The lowest 2 are held at the bulk's places. Here its cell has 64 Mo, Al, 2 C, 6 H and Cl in all, on 1.12 nm², which makes 0.89 of the added species per nm².", "definition": "A binding energy is the energy that takes one electron out of that atom's core shell, with the other electrons relaxed and the nuclei held, as in the main line of an X-ray photoelectron spectrum (XPS). It counts from the Fermi level. For a shift from a gas, the clean face's work function is added. A shift is this line less the other, so that a positive one is a higher binding energy. Its initial-state part is the change in the depth of the shell's Kohn–Sham level without a hole, and its final-state part is the rest, which is negative where the hole is better screened. Satellites, multiplets and vibrations are left out.", "method": "Plane-wave PAW DFT in VASP 6.6.1, in r²SCAN, RPBE and PBEsol, all on that one structure, with a cutoff of 450 eV, real-space projectors, Gaussian smearing of 0.15 eV, a Γ-centred 3×3 mesh, and the Coulomb kernel cut off across the vacuum. The PAW files are Mo_sv, Al_GW, C, H and Cl_GW. Each energy is the difference of two self-consistent total energies, with and without the hole (ΔSCF). The hole is spherical and has no spin, and the rest of the core is frozen. The runs have no spin. The electron goes to the Fermi level. Our own classical correction, for a charge and its mirror image with the calculated dipole, takes out the repulsion of the hole's periodic images. Charges are Bader's, from critic2, and count the hole's own. They're only a rough guide to a shift, since a hole makes its atom's basin swell, and the border between two atoms of one element moves easily. So a species' gain of Bader electrons overstates what the hole draws from the slab, most of all where its atom is bonded to the surface. A bond here is a distance within about 0.4 Å of the sum of two covalent radii.", "scale": "The calculation gives only differences, so each functional is made to match one measured line of each element, which no shift depends on: Al 2p3/2 at 72.7 eV from the Fermi level in aluminium (as given by Preobrajenski et al., 2021); Cl 2p3/2 at 207.39 eV in HCl gas (as given by Beach, 1985); C 1s at 290.84 eV in CH4 gas (as given by Wang and Chong, 2025); Mo 3d5/2 at 227.9 eV from the Fermi level in molybdenum (as given by the X-Ray Data Booklet).", "known_errors": "Our lab check was on faces of metals, clean and with atoms or small molecules. r²SCAN missed 19 measured shifts of the substrate's own top atoms by 0.07 eV on average, or 20% of their mean size (RPBE by 0.06 eV and PBEsol by 0.06 eV), and by 0.1 at most, and had the right sign in 15 of the 15 of 0.2 eV or more. It missed 34 binding energies by 0.20 eV on average, or 0.05% (RPBE by 0.26 eV and PBEsol by 0.27 eV), and by 0.7 at most. In a change of those from one species or surface to another it missed by 0.29 eV, or 23% of the changes' mean size. That met our own marks. It had no case like this one, with such a species on this sort of substrate, so these values' errors may be larger. The scale of Al is set in a metallic crystal, and carries over to other materials less well. On such scales r²SCAN's binding energies of gases were off from measurements by -0.1 to +0.1 eV for Sn, -1.2 to -0.3 eV for Ti, -1.1 to -0.3 eV for Cr, +0.3 to +0.4 eV for Fe and +0.2 to +0.9 eV for Co (at most 0.3%), and no other element was tested. A distance between such a line and another element's has that error too, and shifts between like compounds should be surer. On the molecules by which we chose the PAW files, r²SCAN's shifts differed on average from those of all-electron PySCF, whose whole core relaxes, by 0.15 eV for Al (6%; 6 molecules; 0.09 eV in the final-state part alone), 0.09 eV for Cl (3%; 7 molecules; 0.03 eV in the final-state part alone), 0.05 eV for C (1%; 10 molecules; 0.03 eV in the final-state part alone) and 0.17 eV for Mo (3%; 4 molecules; 0.04 eV in the final-state part alone). In tests on Al, Cu or Ru, a line moved by 0.02 eV on average and 0.07 at most with the holes twice as far apart, at the same coverage (6 holes, in PBEsol); by 0.01 eV on average and 0.02 at most with a finer k-mesh (6 holes, in PBEsol); by 0.04 eV on average and 0.14 at most with a cutoff of 600 eV and exact projectors (6 holes, in r²SCAN). At the top of a tall species the holes' distance moved one by 0.11 eV. No thicker slab of a metal was tested. No shift of a surface species from a free molecule was checked against measurements, and such a one also has the error of the face's vacuum level. The lines are for this coverage, and include the field of the species in the other cells. In three PBEsol tests outside metals, a quarter of the coverage moved a line by 0.14 to 0.37 eV, or 14 to 27% of the species' change to the vacuum level. A line also depends on its structure: bonds 0.02 Å shorter moved one molecule's Hf 4f by 0.22 eV.", "substrate": {"about": "Its own lines are of a hole in a supercell of 64 atoms of the bulk crystal, at the slab's calculated lattice. The scales' crystals have lattices of their own, so even a pure metal's line can differ a little from the one that sets its scale.", "binding_energy_eV": {"Mo 3d5/2": {"r²SCAN": 227.9, "RPBE": 227.9, "PBEsol": 227.9}}, "clean_face's_work_function_eV": {"r²SCAN": 4.63, "RPBE": 4.45, "PBEsol": 4.74}, "work_function_with_the_species_in_r²SCAN_eV": 4.16}, "lines": [{"line": "Al 2p3/2", "atom": "Al1", "which_is": "Al in AlMe2Cl, bonded to 2 C and Cl, and to 3 Mo of the surface", "atoms_like_it_with_itself": 1, "bond_lengths_ang": {"C": [1.98, 1.98], "Cl": [2.3], "surface Mo": [2.71, 2.72, 2.74]}, "height_over_the_clean_face's_outermost_heavy_atom_ang": 2.2, "binding_energy_eV": {"r²SCAN": 72.8, "RPBE": 72.81, "PBEsol": 72.75}, "shifts": [{"from": "free AlMe2Cl's Al bonded to 2 C and Cl", "eV": {"r²SCAN": -3.02, "RPBE": -3.08, "PBEsol": -2.88}, "initial-state_part_in_r²SCAN_eV": 0.06, "final-state_part_in_r²SCAN_eV": -3.08}], "in_r²SCAN": {"bader_charge_without_and_with_the_hole_e": [1.95, 1.39], "species'_gain_of_bader_electrons_with_the_hole": 1.19, "correction_for_the_hole's_images_already_included_eV": -0.01}}, {"line": "Cl 2p3/2", "atom": "Cl2", "which_is": "Cl in AlMe2Cl, bonded to Al, and to Mo of the surface", "atoms_like_it_with_itself": 1, "bond_lengths_ang": {"Al": [2.3], "surface Mo": [2.6]}, "height_over_the_clean_face's_outermost_heavy_atom_ang": 2.6, "binding_energy_eV": {"r²SCAN": 199.02, "RPBE": 199.02, "PBEsol": 199.02}, "shifts": [{"from": "free AlMe2Cl's Cl bonded to Al", "eV": {"r²SCAN": -1.7, "RPBE": -1.82, "PBEsol": -1.61}, "initial-state_part_in_r²SCAN_eV": 1.31, "final-state_part_in_r²SCAN_eV": -3.01}], "in_r²SCAN": {"bader_charge_without_and_with_the_hole_e": [-0.78, -0.14], "species'_gain_of_bader_electrons_with_the_hole": 0.53, "correction_for_the_hole's_images_already_included_eV": -0.01}}, {"line": "C 1s", "atom": "C3", "which_is": "C in AlMe2Cl, bonded to 3 H and Al", "atoms_like_it_with_itself": 2, "bond_lengths_ang": {"H": [1.09, 1.09, 1.12], "Al": [1.98]}, "height_over_the_clean_face's_outermost_heavy_atom_ang": 2.8, "binding_energy_eV": {"r²SCAN": 283.47, "RPBE": 283.52, "PBEsol": 283.55}, "shifts": [{"from": "free AlMe2Cl's C bonded to 3 H and Al", "eV": {"r²SCAN": -1.8, "RPBE": -1.92, "PBEsol": -1.71}, "initial-state_part_in_r²SCAN_eV": 1.0, "final-state_part_in_r²SCAN_eV": -2.8}], "in_r²SCAN": {"bader_charge_without_and_with_the_hole_e": [-0.72, -1.39], "species'_gain_of_bader_electrons_with_the_hole": 0.59, "correction_for_the_hole's_images_already_included_eV": -0.03}}, {"line": "Mo 3d5/2", "atom": "Mo4", "which_is": "surface Mo bonded to 10 Mo, and to Cl and Al of the species", "atoms_like_it_with_itself": 1, "bond_lengths_ang": {"Mo": "2.67 to 3.18", "species Cl": [2.6], "species Al": [2.74]}, "height_over_the_clean_face's_outermost_heavy_atom_ang": 0.0, "binding_energy_eV": {"r²SCAN": 227.7, "RPBE": 227.69, "PBEsol": 227.7}, "shifts": [{"from": "the substrate's own line", "eV": {"r²SCAN": -0.2, "RPBE": -0.2, "PBEsol": -0.2}, "initial-state_part_in_r²SCAN_eV": -0.09, "final-state_part_in_r²SCAN_eV": -0.11}], "in_r²SCAN": {"bader_charge_without_and_with_the_hole_e": [0.01, -0.51], "correction_for_the_hole's_images_already_included_eV": 0.0}}, {"line": "Mo 3d5/2", "atom": "Mo5", "which_is": "surface Mo bonded to 10 Mo, and to Al of the species", "atoms_like_it_with_itself": 2, "bond_lengths_ang": {"Mo": "2.70 to 3.24", "species Al": [2.72]}, "height_over_the_clean_face's_outermost_heavy_atom_ang": 0.1, "binding_energy_eV": {"r²SCAN": 227.76, "RPBE": 227.74, "PBEsol": 227.75}, "shifts": [{"from": "the substrate's own line", "eV": {"r²SCAN": -0.14, "RPBE": -0.15, "PBEsol": -0.14}, "initial-state_part_in_r²SCAN_eV": -0.01, "final-state_part_in_r²SCAN_eV": -0.13}], "in_r²SCAN": {"bader_charge_without_and_with_the_hole_e": [0.02, -0.43], "correction_for_the_hole's_images_already_included_eV": 0.0}}], "agreement_of_the_functionals": {"shifts_whose_sign_they_agree_on": 5, "shifts_whose_sign_they_disagree_on": 0, "their_mean_span": "0.13 eV, or 9% of the shifts' mean size"}, "clean_face's_top_atoms'_binding_energies_in_r²SCAN_eV": ["Mo bonded to 10 Mo, 0.0 Å deep: 227.71", "Mo bonded to 14 Mo, 2.1 Å deep: 228.03"], "structure": {"about": "In Å, with z along the outward normal. The atoms with lines are numbered, and the rest of the species and the slab's nearest atoms follow.", "cell_ang": [[10.891, 0.0, 0.0], [-3.63, 10.268, 0.0], [0.0, 0.0, 21.0]], "atoms": ["Al1 0.00 0.00 0.00", "Cl2 -1.85 1.31 0.37", "C3 -0.40 -1.84 0.61", "Mo4 -1.36 0.97 -2.17", "Mo5 1.42 0.98 -2.10", "C 1.61 0.99 0.61", "H 2.33 1.48 -0.08", "H 2.22 0.29 1.19", "H 1.27 1.81 1.25", "H 0.46 -2.18 1.20", "H -0.61 -2.69 -0.08", "H -1.29 -1.80 1.24", "Mo -0.45 -1.67 -2.09", "Mo -2.24 -0.34 -4.32", "Mo -0.42 2.23 -4.32", "Mo 2.29 2.23 -4.33", "Mo 4.13 0.95 -2.20", "Mo -2.26 3.54 -2.20", "Mo -4.09 0.95 -2.20", "Mo 0.48 3.55 -2.22", "Mo 0.46 -0.33 -4.31", "Mo 2.30 -1.63 -2.21", "Mo -3.15 6.05 -2.20", "Mo -3.15 2.23 -4.33", "Mo 3.21 3.53 -2.20", "Mo -2.26 -4.20 -2.20", "Mo 3.19 -0.33 -4.32", "Mo -3.18 -1.64 -2.22"]}, "run_times": ["the ground state of a slab in VASP, in PBEsol and then RPBE and then r²SCAN (74 atoms): 2,622 s on 16 vCPUs (Intel Xeon).", "a core hole of a slab in VASP, in PBEsol and then RPBE and then r²SCAN, 5 runs (74 atoms): 2,653 to 3,656 s each on 16 vCPUs (AMD EPYC, Intel Xeon)."]}